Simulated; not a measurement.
{"formula": "K2BeF4", "space_group": "Pnma", "property": "surface energy and band edges", "of": {"face": "(1 0 0)", "termination": "KF, with K at 1.01 Å beneath it as cut"}, "method": {"name": "r²SCAN on a slab, with HSE06 for the band edges that are marked so", "program": "dft", "known_error": "In our tests on ten faces, ionisation energies were on average 0.4 eV off in HSE06 and 0.8 in r²SCAN, and up to 1.1 and 1.7 too low (MgO), and seven faces' affinities 0.3 and 0.4 eV off on average, and up to 0.9 and 1.2; the surface energy is untested."}, "notes": ["The band edges are the crystal's own, and leave out the face's states in the gap.", "The cut breaks 29.1 K–F (2.63 to 3.00 Å) bonds per nm², for the two new faces together.", "The slab is bare and stoichiometric. A learned potential (PET-OMat) chose its cut and starting positions, from which r²SCAN relaxed it, with its middle held. A reconstruction may have been missed.", "The remaining notes are on the crystal's structure and ground state.", "The gap of a halide in r²SCAN is typically 25 to 35% too narrow, by our tests."], "caution": "Some of these results are doubtful; see the notes after them.", "values": {"surface_energy_J_per_m2": 0.44, "ionisation_energy_eV": 7.87, "electron_affinity_eV": -0.26, "ionisation_energy_hse06_eV": 8.98, "electron_affinity_hse06_eV": -0.47, "filled_surface_states_above_valence_top_eV": 0.4, "tensile_surface_stress_averaged_over_directions_N_per_m": -0.3, "outer_atoms_move_out_from_slab_middle_A": {"F": -0.02, "K": -0.19}}, "structure": {"cell": {"a": 7.285, "b": 5.614, "c": 9.803}, "sites": [["K", "4c", 0.0143, 0.25, 0.1907], ["K", "4c", 0.3425, 0.25, 0.9076], ["Be", "4c", 0.2657, 0.25, 0.5799], ["F", "4c", 0.1919, 0.25, 0.4308], ["F", "4c", 0.4772, 0.25, 0.5856], ["F", "8d", 0.1893, 0.0252, 0.6517]], "relaxed_in": "r²SCAN", "starting_structure": "a calculated one from the Materials Project", "slab": {"atoms": 84, "thickness_A": 21.9, "surface_cell": {"a": 5.61, "b": 9.8, "gamma": 90.0}}}, "ground_state": {"method": "r²SCAN", "program": "dft", "energy_above_hull_meV_per_atom": 0, "magnetic_order": "none"}, "notes_on_the_results": {"notes": ["Relaxing moves F atoms by up to 1.6 Å, so the values are of a face that has rearranged, and may no longer end as it was cut.", "The slab's lowest empty level lies 0.6 eV below the crystal's conduction band. It isn't counted as a state of the face, since it is bound by under 0.7 eV, if at all, and so probably spreads into the vacuum.", "The gap is wider than any in our tests, so the band edges may be off by more than in those.", "Another cut of this face gives 0.37 J/m².", "The remaining notes are on the crystal's structure and ground state.", "The crystal's relaxation began in space group Pna2_1 with 28 atoms in the primitive cell, and ended within 0.03 Å of the higher symmetry of space group Pnma.", "Learned potentials relaxed some other structures of this formula and put them higher, and DFT didn't calculate them, so one may still be lower."]}, "run_times": {"this_property": ["The learned potential PET-OMat, first guess at the structure, which DFT may not use (28 atoms): 17 s on 4 vCPUs (Intel Xeon).", "The learned potential PET-OMat, screening and relaxations of candidate slabs, 3 runs (at most 128 atoms): from 3.2 min (1 face) to 11 min (13 faces) on 16 vCPUs, summing to 18 min.", "r²SCAN relaxation in a fixed cell, 8 runs (cell with vacuum): from 20 s (56 atoms, 6 k-points, 5 steps) to 36 s (84 atoms, 9 k-points, 4 steps) on 16 vCPUs (AMD EPYC), summing to 3.9 min.", "r²SCAN single point, 12 runs (cell with vacuum): from 11 s (56 atoms, 6 k-points) to 45 s (84 atoms, 12 k-points) on 16 vCPUs (AMD EPYC), summing to 4.9 min.", "r²SCAN single point, 3 runs (28 atoms): from 26 s (36 k-points) to 29 s (48 k-points) on 4 vCPUs (AMD EPYC), summing to 81 s.", "r²SCAN single point with band energies, 4 runs (84 atoms, cell with vacuum): from 51 s (9 k-points, bands at 14 k-points) to 1.9 min (12 k-points, bands at 29 k-points) on 16 vCPUs (AMD EPYC), summing to 5.2 min.", "r²SCAN single point with band energies, 2 runs (28 atoms, bands at 1 k-point): 20 s (18 k-points) and 20 s (24 k-points) on 4 vCPUs (AMD EPYC).", "HSE06 single point, 5 runs: from 18 s (28 atoms, 18 k-points) to 1.7 min (56 atoms, 6 k-points, cell with vacuum) on 16 vCPUs (AMD EPYC), summing to 5.8 min.", "Together these used 10 vCPU-hours.", "These runs were for 4 cuts of its faces together."]}}